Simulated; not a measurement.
{"formula": "FrBiHgTe3", "space_group": "Cmcm", "property": "orbital make-up of the electronic states", "method": {"name": "r²SCAN+rVV10, with Löwdin's projections of the states", "program": "our DFT code", "known_error": "In our tests on 61 crystals, our DFT code and VASP agreed within 0.05 eV on a centre and 1 point on a share nine times in ten, but another choice of orbitals often changes a share by 10 to 60% of itself, and typically moves a centre by 0.1 eV, or by 0.3 for an early metal's d and 0.7 for a metal's p."}, "notes": ["Our DFT code projects the states on free atoms' orbitals, made orthogonal by Löwdin's method, and our own script averages over energy, so counts and shares are approximate.", "A shell's centre is the mean energy of the middle 80% of its filled states, over all its element's atoms, and its marks are the means around their 10% and 90% points. Its count includes its share of the bonds, so a formally empty shell has one too.", "Energies are from the valence-band top, and states are counted down to −17 eV. A shell may have gaps between its marks, so its centre is a mean and needn't be a level. Weight in a distant band can pull a mark far out, and the centre too.", "The shares of the highest filled and the lowest empty state are means over any states that are degenerate with them. Those within 0.3 eV can differ, since a flatter band nearby can outweigh that state.", "The rest of the states lies in shells that aren't named, such as most elements' outer s, or in no orbital, as between the atoms. Most metals' empty p shells aren't projected on, so their neighbours' counts and shares take in part of that weight.", "These states are calculated without spin–orbit coupling, which would split Bi 6p, Hg 5d and Te 5p, and could mix or swap the make-up of the band edges.", "The remaining notes are on the crystal's structure and ground state.", "Nearly all the compounds of Fr from which the hull is built are copies of like elements' compounds, so a missing competing phase is likelier than usual.", "The ground state's two gaps alone don't show whether spin–orbit coupling has inverted the bands.", "Without spin–orbit coupling, the gap in r²SCAN+rVV10 of a compound of Pb, Bi or Po can be far wider than the real one, as it is in PbTe and Bi₂Te₃.", "With spin–orbit coupling a gap in r²SCAN+rVV10 is usually too narrow, unless the bands are inverted, so it needn't be nearer the real one than the gap without."], "structure": {"cell": {"a": 4.581, "b": 16.773, "c": 11.904}, "sites": [["Fr", "4c", 0, 0.2516, 0.25], ["Bi", "4a", 0, 0, 0], ["Hg", "4c", 0, 0.5493, 0.25], ["Te", "4c", 0, 0.9403, 0.25], ["Te", "8f", 0, 0.3733, 0.5404]], "relaxed_in": "r²SCAN+rVV10", "starting_structure": "a guess, made by putting other elements into another crystal's structure, with its cell estimated from like compounds, by learned potentials and a fit to DFT's volumes"}, "values": {"filled_shells": {"Bi 6s": {"electrons_per_atom": 2.0, "centre_eV": -10.4, "lower_mark_eV": -12.2, "upper_mark_eV": -4.4}, "Bi 6p": {"electrons_per_atom": 2.5, "centre_eV": null, "lower_mark_eV": null, "upper_mark_eV": -1.5}, "Hg 5d": {"electrons_per_atom": 10.0, "centre_eV": -6.47, "lower_mark_eV": -6.8, "upper_mark_eV": -6.1}, "Te 5s": {"electrons_per_atom": 1.9, "centre_eV": -10.22, "lower_mark_eV": -11.5, "upper_mark_eV": -6.9}, "Te 5p": {"electrons_per_atom": 4.7, "centre_eV": -1.46, "lower_mark_eV": -4.4, "upper_mark_eV": -0.3}}, "shares_within_0.3_eV_of_the_valence_band_top_percent": {"Te 5p": 88, "Bi 6s": 5, "Hg 5d": 2, "Bi 6p": 1, "the rest": 3}, "shares_within_0.3_eV_of_the_conduction_band_bottom_percent": {"Bi 6p": 57, "Te 5p": 12, "Te 5s": 4, "Hg 5d": 1, "the rest": 26}, "shares_of_the_highest_filled_state_percent": {"Te 5p": 90, "Hg 5d": 4, "Bi 6p": 4, "the rest": 3}, "shares_of_the_lowest_empty_state_percent": {"Bi 6p": 61, "Te 5p": 5, "Te 5s": 4, "Hg 5d": 1, "the rest": 28}}, "ground_state": {"method": "r²SCAN+rVV10", "program": "our DFT code", "energy_above_hull_meV_per_atom": 0, "magnetic_order": "none"}, "notes_on_the_results": {"notes": ["Part of Bi 6p lies far down, among the s bands, which pull its lower mark down to −9.2 eV, and can pull its centre too, which comes out at −3.27 eV, so neither is given as a value."]}, "run_times": {"this_property": ["Our DFT code, r²SCAN+rVV10 single point with density of states (12 atoms, 147 k-points, 845-point k-mesh for the density of states): 98 s on 16 vCPUs (Intel Xeon)."]}}